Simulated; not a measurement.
{"formula": "Ba2MgIn", "space_group": "Cmcm", "property": "plasma frequency and Fermi velocity", "method": {"name": "r²SCAN", "program": "The DFT code and BoltzTraP2 26.3.1", "known_error": "In our tests on 28 metals, its plasma frequencies missed the measured ones by 13% in the median and were mostly too high, most of all in the magnets Fe and FeSn, at 1.7 and 2.6 times the measured."}, "notes": ["BoltzTraP2 interpolated the bands from 2111 irreducible k-points. The sums over the Fermi surface are at 300 K, without spin–orbit coupling. The plasma frequency is Drude's, unscreened. All electrons are taken to have one mean free path λ, which isn't calculated. Correlations that make electrons heavier are left out.", "These are the figures of the magnetic order that is given, and can change much with that order."], "caution": "The crystal's structure or ground state is in some doubt; see the notes after the results.", "structure": {"cell": {"a": 10.854, "b": 8.944, "c": 6.377}, "sites": [["Ba", "8g", 0.173, 0.358, 0.25], ["Mg", "4a", 0, 0, 0], ["In", "4c", 0, 0.718, 0.25]], "relaxed_in": "r²SCAN", "starting_structure": "a calculated one from the Alexandria database"}, "values": {"plasma_frequency_eV": 2.19, "rms_fermi_velocity_1e5_m_per_s": 3.43, "resistivity_times_mean_free_path_1e-16_ohm_m2": 37.6, "lowest_plasma_frequency_eV": 1.44, "highest_plasma_frequency_eV": 2.7, "resistivity_times_mean_free_path_along_best_axis_1e-16_ohm_m2": 27.1, "resistivity_times_mean_free_path_along_worst_axis_1e-16_ohm_m2": 78.1, "spin_polarisation_of_current_percent": 38}, "ground_state": {"method": "r²SCAN", "program": "dft", "energy_above_hull_meV_per_atom": 0, "magnetic_order": "ferromagnetic"}, "notes_on_the_results": {"notes": ["The plasma frequency is 2.70 eV along c, 2.25 along b and 1.44 along a, with a root mean square of 2.19.", "The resistivity times λ is 27.1 × 10⁻¹⁶ Ω m² along c, 33.4 along b and 78.1 along a, with a harmonic mean of 37.6.", "The mean plasma frequency is 1.82 eV for the majority spin and 1.22 eV for the minority spin, which add in squares. In these sums the two spins have 0.39 and 0.21 states per eV and atom, with root-mean-square velocities of 3.54 and 3.21 × 10⁵ m/s. With one relaxation time, the current's spin polarisation is 38%, in favour of the majority spin.", "The remaining notes are on the crystal's structure and ground state.", "DFT often gives a metal weak moments that the real one lacks, so this one's may not be real."]}, "run_times": {"this_property": ["r²SCAN single point with band energies, 10 runs (8 atoms, 288 k-points, spin-polarised): from 22 s (bands at 48 k-points) to 58 s (bands at 1,055 k-points) on 16 vCPUs (AMD EPYC), summing to 6.7 min.", "BoltzTraP2, band interpolation and Boltzmann transport, 5 runs (8 atoms, 13 bands): from 3 s (48 irreducible k-points) to 26 s (2,111 irreducible k-points) on 4 vCPUs (AMD EPYC), summing to 43 s.", "Together these used 1.8 vCPU-hours."]}}